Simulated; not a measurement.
{"formula": "CoPd", "space_group": "R-3m", "property": "relaxed structure and formation energy", "method": {"name": "r²SCAN", "program": "dft", "known_error": "On magnetic metals in our tests, it missed measured formation enthalpies by 0.08 eV per atom and volumes by 2% on average. Its competing phases and elements may have used any of our builds. Put on one zero, their energies agreed within 0.13 meV per atom in nine of ten, but about one magnetic run in fifty ended in another state."}, "notes": ["A learned potential took the relaxation's first steps, and DFT finished it. No distortion of lower symmetry was looked for, except any that an order of spins or orbitals brings, so the crystal may be unstable against one.", "The hull is built from a list of measured and predicted phases of these elements, in the same method. Most of those were relaxed by a learned potential and then loosely by DFT, which in a few left the potential's cell as it was.", "In our tests the cohesive energies of 22 transition metals missed by 0.4 eV per atom on average, and a compound carries its elements' errors in proportion.", "The states at the Fermi level are averaged over about 0.1 eV.", "The formation energy is relative to ferromagnetic fcc Co (lower in r²SCAN than its usual form) and fcc Pd (ferromagnetic in r²SCAN, unlike the real metal; the moments lower that metal by about 10 meV per Pd atom).", "The relaxed crystal is itself among the listed phases, one from the Materials Project.", "r²SCAN puts the magnetic metals Cr, Fe and Co too low in energy beside many of their compounds, so one that has been made can seem unstable, most of all where that element is among its competing phases. In our tests, the formation energies of CoSb, Co₂P, Zr₂Co, HfCo₂, FeGe, FeSi and Cr₃Si lay about 0.1 to 0.2 eV per atom above measured ones, but those of Pt's alloys with Cr or Fe (CrPt₃, FePt, FePt₃ and Fe₃Pt) lay about as far below.", "r²SCAN can give a metal moments that are too large, or that the real one lacks, and can choose the wrong order."], "caution": "Some of these results are doubtful; see the notes after them.", "structure": {"cell": {"a": 2.658, "c": 12.847}, "sites": [["Co", "3a", 0, 0, 0], ["Pd", "3b", 0, 0, 0.5]], "relaxed_in": "r²SCAN", "before_relaxation": {"source": "a calculated one from the Materials Project", "space_group": "R-3m", "cell": {"a": 2.692, "c": 12.882}, "sites": [["Co", "3a", 0, 0, 0], ["Pd", "3b", 0, 0, 0.5]]}}, "values": {"formation_energy_eV_per_atom": 0.109, "energy_above_hull_meV_per_atom": 128, "cohesive_energy_eV_per_atom": 4.3, "band_gap_eV": 0.0, "states_at_fermi_level_per_eV_per_atom": 1.07, "unenhanced_sommerfeld_coefficient_mJ_per_K2_per_mol_of_atoms": 2.52, "density_g_per_cm3": 10.48, "volume_Å3_per_atom": 13.1, "magnetic_order": "ferromagnetic", "kind_of_order_is_decided_in_this_method": true, "net_moment_μB_per_formula_unit": 2.24, "dimensions_of_bonding": 3, "is_polar": false, "nearest_neighbours_Å": {"Co–Pd": 2.63}, "neighbours": {"Co": "6 Pd at 2.63 Å and 6 Co at 2.66 Å [cuboctahedron]", "Pd": "6 Co at 2.63 Å and 6 Pd at 2.66 Å [cuboctahedron]"}, "lowest_mixture_of_other_formulas": [{"formula": "CoPd2", "space_group": "I4/mmm", "share_of_atoms": 0.75, "formation_energy_eV_per_atom": -0.025, "structure_is_from": "Alexandria"}, {"formula": "Co", "share_of_atoms": 0.25}], "energy_above_that_mixture_meV_per_atom": 128}, "measured": ["Measured on Pd0.5Co0.5 (alloy): band gap 0 eV (metallic, no gap).", "Measured on PdCo (Fm-3m): saturation moment per atom 1.16 μB (extrapolated to 0 K and infinite field, magnetic induction).", "Measured on CoPd (phase not stated): saturation moment per atom 1.16 μB.", "Measured on CoPd (alloy, Fm-3m): saturation moment per atom 1.165 μB (magnetic induction)."], "notes_on_the_results": {"notes": ["Another structure of this formula, one built by analogy with a form of CoPt, in space group P4/mmm, lies 50 meV per atom below the crystal. That structure has a formation energy of 0.059 eV per atom and 13.1 Å³ per atom, and is listed with 2 atoms in its primitive cell. On its own mesh of k-points, that structure's gap is zero in r²SCAN."]}, "run_times": {"relaxation_and_ground_state": ["The learned potential PET-OMat, first guess at the structure, which DFT may not use (2 atoms): 8 s on 4 vCPUs (AMD EPYC).", "r²SCAN single point, 7 runs: from 6 s (2 atoms, 432 k-points, spin-polarised) to 22 s (4 atoms, 1,458 k-points, spin-polarised, light settings) on 4 vCPUs (AMD EPYC), summing to 78 s.", "r²SCAN single point, 5 runs (spin-polarised): from 14 s (8 atoms, 800 k-points, light settings) to 37 s (8 atoms, 864 k-points) on 16 vCPUs (AMD EPYC), summing to 1.8 min.", "r²SCAN relaxation (2 atoms, 4,000 k-points, spin-polarised, 5 steps): 23 s on 4 vCPUs (AMD EPYC).", "r²SCAN relaxation, 4 runs (spin-polarised): from 18 s (2 atoms, 8,788 k-points, 6 steps) to 34 s (8 atoms, 392 k-points, 5 steps) on 16 vCPUs (AMD EPYC), summing to 1.8 min.", "r²SCAN single point (4 atoms, 1,568 k-points, spin-polarised, light settings): 14 s on 4 vCPUs (AMD EPYC).", "r²SCAN relaxation (4 atoms, 784 k-points, spin-polarised, 4 steps): 39 s on 4 vCPUs (AMD EPYC).", "r²SCAN relaxation (4 atoms, 4,563 k-points, spin-polarised, 5 steps): 2.0 min on 16 vCPUs (AMD EPYC).", "r²SCAN single point with band energies (2 atoms, 8,788 k-points, bands at 739 k-points, spin-polarised): 40 s on 4 vCPUs (AMD EPYC).", "Together these used 1.7 vCPU-hours."]}}